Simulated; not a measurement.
{"material": "amorphous Hf₅₇Al₂₄Mg₁₉ oxide", "nominal_atomic_percent": {"Al": 8.92, "Hf": 21.19, "Mg": 7.06, "O": 62.83}, "how_its_cells_were_made": "The learned potential PET-MAD-S 1.6 cooled 6 melts of about 100 atoms (starting temperature 3900 to 4400 K) at 87 to 97 K/ps, with its pressure corrected to DFT's, to 45% of their starting temperature, and then to 300 K in a few ps. VASP, in r²SCAN+rVV10 without spin, then relaxed each glass's atoms and volume at 0 K. Springs kept the hot anions from pairing. So fast a quench leaves more disorder than a real glass has, and the composition may really crystallise or unmix.", "cell": "Number 5 of 6. One cell's values scatter about the glass's.", "atoms_in_the_cell": {"Al": 8, "Hf": 21, "Mg": 7, "O": 61}, "structure": {"method": "A learned potential's quench, last relaxed in r²SCAN+rVV10 by our DFT code.", "cubic_cell_side_angstrom": 10.513, "positions_angstrom": {"Al": [[0.37, 7.43, 4.69], [5.8, 7.09, 7.8], [7.53, 4.67, 2.97], [2.22, 9.98, 5.62], [2.4, 10.37, 0.42], [3.54, 6.0, 1.22], [0.05, 3.38, 8.7], [5.23, 3.5, 2.21]], "Hf": [[8.02, 0.68, 8.37], [6.66, 0.35, 2.66], [0.51, 6.36, 8.92], [3.65, 4.29, 8.73], [5.55, 10.0, 5.75], [1.76, 1.06, 3.04], [4.89, 8.72, 10.2], [7.09, 4.04, 8.0], [5.61, 1.24, 10.35], [7.28, 2.36, 5.19], [2.88, 1.22, 8.29], [1.54, 3.28, 0.65], [6.82, 6.08, 0.12], [8.46, 7.87, 6.66], [2.31, 4.98, 3.66], [8.09, 7.96, 3.11], [8.59, 3.08, 0.34], [5.77, 5.28, 5.25], [3.93, 2.4, 5.26], [3.0, 7.37, 6.87], [0.22, 9.58, 8.36]], "Mg": [[9.62, 10.47, 4.87], [1.69, 4.56, 6.41], [9.59, 0.19, 1.01], [1.4, 8.07, 1.68], [10.09, 5.85, 1.49], [9.51, 4.67, 5.85], [10.12, 3.28, 3.38]], "O": [[7.21, 5.93, 6.88], [5.28, 1.83, 1.8], [4.99, 6.84, 0.73], [0.86, 9.13, 4.93], [1.91, 6.55, 5.23], [8.12, 1.13, 3.93], [1.51, 8.02, 8.08], [4.75, 6.45, 6.45], [0.02, 4.43, 10.16], [6.49, 8.47, 6.74], [5.71, 9.93, 1.09], [8.11, 6.75, 1.41], [9.58, 7.63, 8.34], [3.86, 4.58, 4.97], [2.84, 4.94, 10.44], [4.22, 0.86, 6.77], [3.65, 8.97, 5.87], [0.03, 4.66, 7.55], [5.44, 5.18, 8.79], [8.95, 4.26, 1.99], [1.08, 10.05, 1.74], [2.71, 2.81, 3.66], [3.05, 8.71, 0.6], [6.94, 6.2, 3.79], [4.28, 7.9, 8.41], [0.69, 4.27, 4.79], [1.01, 4.42, 2.18], [3.91, 4.58, 2.21], [8.05, 4.81, 9.6], [0.17, 1.44, 4.02], [1.52, 0.24, 7.03], [7.04, 0.74, 6.53], [2.5, 6.66, 2.46], [1.69, 2.83, 9.07], [2.54, 1.57, 1.14], [0.55, 7.03, 0.22], [10.36, 2.16, 1.15], [9.74, 6.61, 5.77], [8.33, 9.64, 2.16], [8.71, 8.7, 4.85], [6.9, 2.42, 9.2], [2.36, 5.65, 7.91], [6.26, 9.29, 3.92], [5.8, 3.53, 6.35], [9.27, 9.99, 7.01], [9.38, 2.21, 9.08], [5.54, 1.28, 4.5], [6.09, 3.69, 3.75], [7.68, 1.43, 0.97], [6.64, 7.55, 9.33], [3.92, 0.11, 9.75], [10.19, 7.27, 3.05], [4.27, 2.53, 9.39], [8.39, 3.1, 6.8], [6.43, 10.34, 9.14], [1.45, 0.17, 9.5], [2.98, 0.51, 4.47], [9.29, 10.14, 9.63], [6.54, 4.33, 1.33], [2.97, 3.09, 6.98], [8.42, 3.96, 4.41]]}}, "density": {"method": "The volume that VASP's r²SCAN+rVV10 gave after the learned potential's quench.", "known_error": "It was 4% from the measured density (root mean square) in 45 oxide glasses and dense films.", "g_per_cm3": 7.3}, "thermal_conductivity": {"method": "Calculated by the harmonic theory of Allen and Feldman, in r²SCAN+rVV10 without spin, by our plane-wave PAW DFT code. That relaxed the cell's atoms again at its volume, to 0.003 eV/Å, and found its force constants by perturbation theory, at 500 eV and Γ. They were interpolated to 4×4×4 wavevectors, with the long-ranged forces of the Born charges. A mode's diffusivity sums its couplings to the others by the heat flux, and we gave that sum's delta function a Gaussian's standard deviation of 1.3 meV, which is four spacings of the lower half of the modes. The modes have Bose–Einstein statistics, and the structure is frozen at every temperature. Anharmonicity, the long free paths of sound waves, any electrons' heat and a film's interfaces are left out.", "known_error": "It usually reads low, and it failed its check on films. For about 55 bulk oxide glasses at room temperature, it gave a median 0.8 of the measured value, and 0.65 to 1.1 for eight in ten. About a quarter of those were measured as diffusivities, which we multiplied by our own heat capacities. For 19 oxide and nitride films the median was 0.8 too, but that range was 0.5 to 1.6, and it predicted the changes between one laboratory's films no better than assuming none. In–Zn and In–Ga–Zn oxides read 0.45 to 0.75, and no oxide of Hf or Zr could be checked. Other temperatures are nearly unchecked, and the cold values can be much lower still, as Si₃N₄'s was at 100 K.", "at_300_k_w_per_m_k": 0.863, "along_x_y_and_z_at_300_k_w_per_m_k": [0.871, 0.825, 0.892], "by_temperature_w_per_m_k": {"100 K": 0.389, "150 K": 0.561, "200 K": 0.694, "250 K": 0.792, "300 K": 0.863, "400 K": 0.952, "500 K": 1.0, "600 K": 1.03}}, "dielectric_response": {"method": "Perturbation theory in r²SCAN+rVV10 by our DFT code, on a shifted 2×2×2 mesh, with the ions' part from the harmonic modes at Γ. One soft mode can dominate that part in a cell.", "known_error": "These weren't themselves checked against measurements. In 356 oxide cells both constants were a median 2% above those of a method in VASP, whose static constant erred by about 25% against measured oxides. That one was 1.6 to 1.8 times too high for five of nine films with much La or Zr, and only 0.4 to 0.6 of the four highest measured constants, those of Nb₂O₅, SrTa₂O₆, LaLuO₃ and a bismuth borate.", "electronic_dielectric_constant": 3.77, "static_dielectric_constant": 16.0, "mean_born_charges_e": {"Al": 2.81, "Hf": 4.78, "Mg": 2.2, "O": -2.27}}, "run_times": ["r²SCAN+rVV10 relaxation, perturbation theory with a field and Allen–Feldman sums in our DFT code (97 atoms): 549 s on 16 vCPUs (AMD EPYC)."]}